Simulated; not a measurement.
{"series": "Guests put into the same voids of amorphous Ti₄₇N₃₃O₂₀, in which only the guest changes", "guest": "Cu", "host": "amorphous Ti₄₇N₃₃O₂₀", "what": "One extra Cu atom, put in turn into each cell's roomiest void and the roomiest that lies 4.5 Å or more from that, and the lowest way that was found out of the place in which it comes to rest. That can be the site of a host atom, which it has pushed away. These are single hops, often uphill or with neighbours moving too, and not a path across the film.", "method": "Plane-wave PAW DFT in our DFT code, in neutral cells at the host's own lattice, with a Gaussian smearing of 0.1 eV and no vibrational terms. r²SCAN relaxed the atoms to about 0.025 eV/Å, and ran climbing-image elastic bands to 0.06, at the one k-point (¼, ¼, ¼) and without the program's default test that a top has only one unstable direction. Its energies are single points with a search for lower electronic states, on a shifted 2×2×2 mesh, with a smooth cutoff centred on 540 eV, and are extrapolated to no smearing. PBEsol and RPBE have the same structures, scaled to the host's volume in that functional, with no relaxation or search of their own, so a very low barrier can come out negative. They start from r²SCAN's state, or for a foreign guest from V to Ni afresh, with a moment on it.", "search": "The learned potential PET-MAD-S 1.6 let the guest fall, up to six times, to any lower state that it found within 2 Å or behind a barrier under 0.3 eV. It then pulled it in up to 16 directions until it rested in a well 2 Å or more away, and relaxed up to six of those paths. r²SCAN ran up to four of the lowest. From r²SCAN's start, the learned potential PET-MAD then made bands to up to 32 points around the guest, and r²SCAN ran up to three of the lowest. Where r²SCAN met a lower start, both searches proposed again from there, for up to six rounds in all. r²SCAN's lowest band from the last start that moves the guest 1.8 Å or more is given, with any that ends in a well preferred. In 1 of the voids a like guest's result pointed to a much lower path or site, so its path, or its whole structure with this guest in its place, was tried too, with more rounds from any lower start. ", "definitions": "The solution energy is the cell's with the guest, less the host's and that of an atom of the guest's element. Where the host relaxed to a lower state once the guest was taken out, that state is the reference (host_settled_by_eV). The barrier is the path's top over its start, and the top over the element is the sum of those two. Any settling of the glass along the path counts in its top and end. An element's reference is its crystal, relaxed in each functional: face-centred cubic Cu. A rate is (kT/h) exp(−barrier/kT), with that prefactor assumed, for a guest that is already at the start. It ignores the hop back, and so is no rate of diffusion. Neighbours lie within 0.45 Å of the sum of the two covalent radii. Charges and volumes are Bader's, and are null where the program warned of unstable basins at or beside the guest, and for Be, whose charges proved erratic. Moments are Hirshfeld's, and in a host that is otherwise no magnet a small one on the cell alone may be an artefact. atoms_near lists those within 3.6 Å of the guest, by their x, y and z from it in Å. band is at the one k-point, and gives each image's distance of the guest from its start in Å, and its energy in eV. Of the other bands, an unfinished one was usually stopped as too high, so its top is no saddle, and one to no well ends under 0.05 eV below its top. band's_warnings are the program's own codes. estimated_change_at_a_relaxed_volume_eV comes from the pressures and the bulk modulus, and isn't included in any value.", "lab_check": "This missed its check. It rests on three loose measurements of Cu's activation energy, with a mark of 25% on average. The last probably includes the energy of solution, and our mean top over the element is 58% under it. We found no value that we could use for amorphous Ta–N, Ta–Si–N, Ti–Si–N, W–N or a carbide. In 32 scored cases in metallic glasses the same barrier was on average 53% off, and too low in all. So these single hops' barriers and rates shouldn't be taken for those of long-range diffusion. No solution energy was checked.", "known_errors": "Sites differ, so in nitrides and carbides a case's mean solution energy has a standard error of about 0.24 eV (34% of its typical size), and its mean barrier one of 0.23 eV (18%). In other hosts those are 0.16 eV (26%) and 0.18 eV (16%). A missed path leaves a barrier too high, and a missed site leaves a solution energy too high and usually its barrier too low. A settling of the glass that no run exposed counts as binding, and leaves a solution energy too low. The later rounds of the search lowered the first round's top by over 0.1 eV in 161 of 791 voids. In 5% of hops the motion across the top is chiefly the host's, so the barrier of the guest's own step may differ. In 15 cases, a search twice as hard from another seed moved 90 solution energies by a mean of 0.24 eV (31% of their mean size): 22 down and 14 up by over 0.1 eV, and at worst by 2.0. It moved 88 barriers by a mean of 0.29 eV (22% of their mean size): 22 down and 24 up by over 0.1 eV, and at worst by 2.5. It moved those 15 cases' mean barriers by a mean of 0.16 eV (12% of their mean size). Going from the one k-point to the mesh moved 1309 barriers of voids and vacancies by a mean of 0.05 eV (5% of their mean size), and a 3×3×3 mesh then moved 16 voids' barriers by a mean of 0.02 eV (1% of their mean size). VASP's r²SCAN, on the same structures, differed from 23 barriers by a mean of 0.005 eV (0.5% of their mean size). The test of a top's order left 13 voids' barriers unchanged, 12 of them in metallic glasses. Three more, in trial cells of nitrides, gave no comparison, as the repeat found a lower start. No larger cell was tried.", "the_host": {"cells": "3 periodic cells with no surface, chosen from four or five for a low energy and no strong Bragg peak, though so small a cell can be partly ordered or demixed. Learned potentials quenched them from the melt (NEP89, under 1 GPa, at about 400 K/ps; PET-MAD-S 1.6 at about 700 K/ps), with springs to keep hot anions from pairing. The learned PET-MAD-S 1.6 annealed each briefly and kept whichever of 400 or more local disturbances, swaps of unlike atoms among them, lowered it, and r²SCAN relaxed it to about zero stress. Such a glass can still settle further, and a deposited film can be more porous, less pure or crystalline.", "atoms_in_a_cell": {"N": 40, "O": 24, "Ti": 56}, "in_r²SCAN_without_spin": {"density_g_cm3": 4.66, "one_cell's_rough_bulk_modulus_GPa": 180, "states_at_the_Fermi_level_per_eV_and_atom": 0.39, "mean_Bader_charges_e": {"N": -1.72, "O": -1.32, "Ti": 1.79}}}, "over_the_voids": {"solution_energy_eV": {"count": 6, "mean": {"PBEsol": 1.28, "RPBE": 1.66}, "r²SCAN's_range": [0.51], "methods'_agreement_beyond_0.05_eV": {"on_each_member's_sign": {"agree": 6, "disagree": 0}, "on_each_pair's_order": {"agree": 10, "disagree": 1, "too_close_to_tell": 4}}}, "barrier_eV": {"count": 6, "mean": {"r²SCAN": 0.91, "PBEsol": 0.86, "RPBE": 0.84}, "r²SCAN's_standard_error": 0.21, "methods'_agreement_beyond_0.05_eV": {"on_each_member's_sign": {"agree": 6, "disagree": 0}, "on_each_pair's_order": {"agree": 12, "disagree": 1, "too_close_to_tell": 2}}}, "top_over_the_element_eV": {"count": 6, "mean": {"r²SCAN": 2.4, "PBEsol": 2.15, "RPBE": 2.5}, "r²SCAN's_range": [2.72], "r²SCAN's_standard_error": 0.09, "methods'_agreement_beyond_0.05_eV": {"on_each_member's_sign": {"agree": 6, "disagree": 0}, "on_each_pair's_order": {"agree": 13, "disagree": 1, "too_close_to_tell": 1}}}}, "voids": [{"cell": 1, "doubts": ["Some of these results are doubtful; see the notes after them."], "solution_energy_eV": {"r²SCAN": 0.51, "PBEsol": 0.25, "RPBE": 0.66}, "barrier_eV": {"PBEsol": 1.78, "RPBE": 1.73}, "top_over_the_element_eV": {"r²SCAN": 2.33, "PBEsol": 2.03, "RPBE": 2.39}, "end_over_start_eV": {"r²SCAN": 1.71, "PBEsol": 1.8, "RPBE": 1.56}, "log10_of_the_hop's_rate_per_s": {"100 °C": {"r²SCAN": -11.6, "PBEsol": -11.2, "RPBE": -10.4, "spread": 1.2}, "400 °C": {"r²SCAN": -0.5, "PBEsol": -0.2, "RPBE": 0.2, "spread": 0.7}}, "host_settled_by_eV": {"r²SCAN": 0.35}, "in_r²SCAN": {"start's_distance_from_the_void_Å": 0.2, "at_the_start": {"neighbours": {"N": {"count": 2, "shortest_Å": 2.03, "mean_Å": 2.12}, "Ti": {"count": 9, "shortest_Å": 2.61, "mean_Å": 2.84}}, "charge_e": -0.14, "volume_Å³": 14.3, "moment_μB": 0.0, "cell's_moment_μB": 0.7, "atoms_near": "N -0.08 -1.11 1.70; N -1.66 1.26 0.71; N -1.38 -1.73 -1.31; Ti 0.92 1.30 -2.06; Ti -1.04 0.55 2.34; Ti 0.57 -1.97 -1.77; Ti -1.02 -2.49 0.60; O -1.21 1.51 -2.01; Ti 2.24 1.32 1.13; O 0.69 1.52 2.32; Ti 2.74 -0.46 -0.87; Ti 1.71 -1.95 1.43; Ti -0.98 2.86 -0.22; N 2.52 1.61 -0.77; N 2.91 -0.59 0.98; Ti -1.76 -0.27 -2.59; N 0.84 -3.21 0.17; N 0.52 -0.40 -3.25"}, "host_atoms_displaced_over_1_Å_at_the_start": {"N": 2, "O": 1, "Ti": 1}, "rise_in_the_cell's_pressure_on_insertion_GPa": -0.1, "estimated_change_at_a_relaxed_volume_eV": {"solution_energy": -0.01, "barrier": 0.1}, "at_the_top": {"neighbours": {"N": {"count": 3, "shortest_Å": 1.9, "mean_Å": 2.02}, "O": {"count": 1, "shortest_Å": 1.98, "mean_Å": 1.98}, "Ti": {"count": 7, "shortest_Å": 2.46, "mean_Å": 2.78}}, "charge_e": 0.57, "volume_Å³": 10.5, "moment_μB": 0.0, "cell's_moment_μB": 1.4}, "moving_most_across_the_top": "Ti, 2.6 Å from the guest", "at_the_end": {"neighbours": {"N": {"count": 3, "shortest_Å": 1.91, "mean_Å": 2.01}, "O": {"count": 1, "shortest_Å": 1.96, "mean_Å": 1.96}, "Ti": {"count": 7, "shortest_Å": 2.48, "mean_Å": 2.82}}, "charge_e": 0.6, "volume_Å³": 10.7, "moment_μB": 0.0, "cell's_moment_μB": 0.5}, "jump_Å": 3.18, "neighbours_left_behind": 8, "other_atoms_that_moved_over_1_Å": [], "band": [[0.0, 0.0], [0.3, 0.3], [1.4, 0.46], [2.2, 1.27], [2.6, 1.48], [3.0, 1.85], [3.2, 1.73]], "other_bands'_tops_eV": ["2.35 (unfinished)", "2.59 (unfinished)", "2.72 (unfinished)"], "moved_with_spin": false, "rise_in_the_cell's_pressure_from_start_to_top_GPa": 1.56}, "notes_on_the_results": {"doubts": ["The host settled by 0.3 eV around this guest, so its cell is no longer quite the one that other guests met."]}}, {"cell": 1, "barrier_eV": {"PBEsol": 0.57, "RPBE": 0.51}, "end_over_start_eV": {"RPBE": 0.23}, "log10_of_the_hop's_rate_per_s": {"100 °C": {"r²SCAN": 4.9, "PBEsol": 5.2, "RPBE": 6.0, "spread": 1.1}, "400 °C": {"r²SCAN": 8.7, "PBEsol": 8.9, "RPBE": 9.3, "spread": 0.6}}, "in_r²SCAN": {"start's_distance_from_the_void_Å": 3.7, "at_the_start": {"neighbours": {"N": {"count": 1, "shortest_Å": 1.97, "mean_Å": 1.97}, "O": {"count": 2, "shortest_Å": 1.86, "mean_Å": 1.92}, "Ti": {"count": 7, "shortest_Å": 2.54, "mean_Å": 2.93}}, "charge_e": 0.56, "volume_Å³": 12.9, "moment_μB": 0.0, "cell's_moment_μB": 1.5, "atoms_near": "O -0.48 0.39 -1.75; O 1.13 0.40 1.56; N -1.62 -0.44 1.04; Ti -0.31 -0.77 2.40; Ti -0.45 2.42 -0.88; Ti 2.81 0.26 0.57; Ti 1.42 0.40 -2.67; Ti -3.01 0.63 0.01; N 0.54 -2.43 1.91; Ti 1.18 2.40 1.67; Ti -1.05 -1.29 -2.74; N 2.88 0.52 -1.34; N -0.63 3.07 1.23; N 1.39 -1.55 -2.67; Ti -0.47 -3.36 0.39; N -0.83 -2.96 -1.63; N 3.10 -1.68 0.37; N -2.49 2.36 -1.00; N 0.89 2.41 -2.51"}, "host_atoms_displaced_over_1_Å_at_the_start": {}, "rise_in_the_cell's_pressure_on_insertion_GPa": 0.86, "estimated_change_at_a_relaxed_volume_eV": {"solution_energy": -0.02, "barrier": -0.02}, "at_the_top": {"neighbours": {"N": {"count": 2, "shortest_Å": 1.84, "mean_Å": 2.12}, "O": {"count": 1, "shortest_Å": 1.97, "mean_Å": 1.97}, "Ti": {"count": 6, "shortest_Å": 2.33, "mean_Å": 2.73}}, "charge_e": 0.29, "volume_Å³": 12.8, "moment_μB": 0.0, "cell's_moment_μB": 1.4}, "moving_most_across_the_top": "the guest", "at_the_end": {"neighbours": {"N": {"count": 2, "shortest_Å": 1.91, "mean_Å": 1.97}, "O": {"count": 1, "shortest_Å": 1.97, "mean_Å": 1.97}, "Ti": {"count": 8, "shortest_Å": 2.64, "mean_Å": 2.8}}, "charge_e": 0.43, "volume_Å³": 12.1, "moment_μB": 0.0, "cell's_moment_μB": 0.8}, "jump_Å": 3.51, "neighbours_left_behind": 7, "other_atoms_that_moved_over_1_Å": [], "band": [[0.0, 0.0], [0.5, 0.23], [1.2, 0.58], [1.9, 0.22], [2.2, 0.09], [2.8, 0.31], [3.3, 0.29], [3.5, 0.21]], "band's_warnings": ["neb_end_point"], "other_bands'_tops_eV": ["0.59", "0.59", "1.69 (unfinished)"], "moved_with_spin": false, "rise_in_the_cell's_pressure_from_start_to_top_GPa": 0.39}}, {"cell": 2, "solution_energy_eV": {"r²SCAN": 1.52, "PBEsol": 1.35, "RPBE": 1.72}, "barrier_eV": {"r²SCAN": 1.2, "PBEsol": 1.1, "RPBE": 1.17}, "top_over_the_element_eV": {"r²SCAN": 2.72, "PBEsol": 2.44, "RPBE": 2.89}, "end_over_start_eV": {"r²SCAN": 0.88, "PBEsol": 0.74, "RPBE": 0.83}, "log10_of_the_hop's_rate_per_s": {"100 °C": {"r²SCAN": -3.4, "PBEsol": -1.9, "RPBE": -3.0, "spread": 1.5}, "400 °C": {"r²SCAN": 4.1, "PBEsol": 4.9, "RPBE": 4.4, "spread": 0.8}}, "in_r²SCAN": {"start's_distance_from_the_void_Å": 0.4, "at_the_start": {"neighbours": {"N": {"count": 1, "shortest_Å": 2.42, "mean_Å": 2.42}, "O": {"count": 2, "shortest_Å": 2.03, "mean_Å": 2.16}, "Ti": {"count": 7, "shortest_Å": 2.52, "mean_Å": 2.83}}, "charge_e": -0.08, "volume_Å³": 15.0, "moment_μB": 0.0, "cell's_moment_μB": 0.5}, "host_atoms_displaced_over_1_Å_at_the_start": {"O": 1}, "rise_in_the_cell's_pressure_on_insertion_GPa": 0.08, "estimated_change_at_a_relaxed_volume_eV": {"solution_energy": 0.0, "barrier": 0.0}, "at_the_top": {"neighbours": {"N": {"count": 2, "shortest_Å": 2.0, "mean_Å": 2.05}, "O": {"count": 1, "shortest_Å": 1.98, "mean_Å": 1.98}, "Ti": {"count": 6, "shortest_Å": 2.45, "mean_Å": 2.75}}, "charge_e": 0.53, "volume_Å³": 11.7, "moment_μB": 0.0, "cell's_moment_μB": 0.3}, "moving_most_across_the_top": "the guest", "at_the_end": {"neighbours": {"N": {"count": 2, "shortest_Å": 1.8, "mean_Å": 1.83}, "O": {"count": 1, "shortest_Å": 2.1, "mean_Å": 2.1}, "Ti": {"count": 5, "shortest_Å": 2.42, "mean_Å": 2.69}}, "charge_e": 0.45, "volume_Å³": 13.0, "moment_μB": 0.0, "cell's_moment_μB": 0.4}, "jump_Å": 4.09, "neighbours_left_behind": 9, "other_atoms_that_moved_over_1_Å": ["Ti 1.0"], "band": [[0.0, 0.0], [0.5, 0.12], [1.3, 0.54], [1.9, 0.91], [2.5, 1.05], [3.0, 1.07], [3.3, 1.2], [3.5, 1.22], [3.6, 1.14], [3.9, 0.96], [4.1, 0.87]], "other_bands'_tops_eV": ["1.34", "2.23", "2.22 (unfinished)", "2.26 (unfinished)", "2.44 (unfinished)", "2.36 (unfinished)"], "moved_with_spin": false, "rise_in_the_cell's_pressure_from_start_to_top_GPa": 0.23}}, {"cell": 2, "solution_energy_eV": {"PBEsol": 1.56, "RPBE": 2.05}, "barrier_eV": {"RPBE": 0.4}, "top_over_the_element_eV": {"PBEsol": 2.12, "RPBE": 2.44}, "end_over_start_eV": {"r²SCAN": 0.32, "PBEsol": 0.35, "RPBE": 0.24}, "log10_of_the_hop's_rate_per_s": {"100 °C": {"r²SCAN": 5.3, "PBEsol": 5.3, "RPBE": 7.5, "spread": 2.2}, "400 °C": {"r²SCAN": 9.0, "PBEsol": 8.9, "RPBE": 10.2, "spread": 1.3}}, "in_r²SCAN": {"start's_distance_from_the_void_Å": 0.2, "at_the_start": {"neighbours": {"N": {"count": 2, "shortest_Å": 1.94, "mean_Å": 1.95}, "O": {"count": 2, "shortest_Å": 2.09, "mean_Å": 2.25}, "Ti": {"count": 7, "shortest_Å": 2.55, "mean_Å": 2.8}}, "charge_e": 0.57, "volume_Å³": 11.2, "moment_μB": 0.0}, "host_atoms_displaced_over_1_Å_at_the_start": {}, "rise_in_the_cell's_pressure_on_insertion_GPa": 0.37, "estimated_change_at_a_relaxed_volume_eV": {"solution_energy": 0.0, "barrier": -0.02}, "at_the_top": {"neighbours": {"N": {"count": 2, "shortest_Å": 2.01, "mean_Å": 2.12}, "O": {"count": 1, "shortest_Å": 2.02, "mean_Å": 2.02}, "Ti": {"count": 6, "shortest_Å": 2.56, "mean_Å": 2.92}}, "charge_e": 0.65, "volume_Å³": 11.8, "moment_μB": 0.0, "cell's_moment_μB": 0.1, "atoms_near": "N -1.08 1.70 0.06; O 1.72 -0.79 -0.70; N -0.57 -0.80 1.99; O 0.05 0.76 -2.41; O 1.58 1.24 1.55; Ti 1.35 -0.64 2.08; O -2.50 -0.79 -0.23; Ti -2.04 0.77 -1.48; Ti -0.01 2.26 1.52; Ti 1.29 -2.79 -0.69; Ti 2.08 0.18 -2.41; Ti -2.54 -0.71 1.89; O -0.63 -3.27 -0.06; Ti -0.64 -2.80 1.88; O 0.19 -2.43 -2.48"}, "moving_most_across_the_top": "the guest", "at_the_end": {"neighbours": {"N": {"count": 2, "shortest_Å": 1.81, "mean_Å": 1.84}, "O": {"count": 1, "shortest_Å": 2.06, "mean_Å": 2.06}, "Ti": {"count": 5, "shortest_Å": 2.44, "mean_Å": 2.68}}, "charge_e": 0.47, "volume_Å³": 12.9, "moment_μB": 0.0, "cell's_moment_μB": 0.5}, "jump_Å": 2.5, "neighbours_left_behind": 7, "other_atoms_that_moved_over_1_Å": [], "band": [[0.0, 0.0], [0.1, 0.19], [0.6, 0.42], [0.9, 0.4], [1.1, 0.4], [1.8, 0.5], [2.3, 0.45], [2.5, 0.22], [2.5, 0.33]], "band's_warnings": ["neb_end_point"], "other_bands'_tops_eV": ["0.50", "0.62 (unfinished)", "0.67 (unfinished)", "0.78 (unfinished)", "0.78 (unfinished)"], "moved_with_spin": false, "rise_in_the_cell's_pressure_from_start_to_top_GPa": 0.54}}, {"cell": 3, "solution_energy_eV": {"PBEsol": 1.57, "RPBE": 1.84}, "barrier_eV": {"PBEsol": 0.41, "RPBE": 0.52}, "top_over_the_element_eV": {"PBEsol": 1.98, "RPBE": 2.36}, "end_over_start_eV": {"PBEsol": -0.28, "RPBE": -0.24}, "log10_of_the_hop's_rate_per_s": {"100 °C": {"r²SCAN": 6.4, "PBEsol": 7.3, "RPBE": 5.8, "spread": 1.5}, "400 °C": {"r²SCAN": 9.5, "PBEsol": 10.1, "RPBE": 9.2, "spread": 0.9}}, "in_r²SCAN": {"start's_distance_from_the_void_Å": 0.9, "at_the_start": {"neighbours": {"O": {"count": 3, "shortest_Å": 1.84, "mean_Å": 1.96}, "Ti": {"count": 7, "shortest_Å": 2.58, "mean_Å": 2.94}}, "charge_e": 0.61, "volume_Å³": 12.2, "moment_μB": 0.0, "cell's_moment_μB": 1.2}, "host_atoms_displaced_over_1_Å_at_the_start": {}, "rise_in_the_cell's_pressure_on_insertion_GPa": 1.22, "estimated_change_at_a_relaxed_volume_eV": {"solution_energy": -0.03, "barrier": 0.02}, "at_the_top": {"neighbours": {"O": {"count": 4, "shortest_Å": 2.0, "mean_Å": 2.08}, "Ti": {"count": 4, "shortest_Å": 2.6, "mean_Å": 2.69}}, "charge_e": 0.75, "volume_Å³": 10.8, "moment_μB": 0.0, "cell's_moment_μB": 1.5, "atoms_near": "O 0.10 1.31 1.51; O -0.04 1.00 -1.77; O 0.91 -1.21 1.37; O -1.66 -1.39 -0.57; O 0.52 -2.12 -1.38; Ti -0.67 2.50 -0.14; Ti -0.55 -0.83 -2.44; Ti -0.43 -0.29 2.64; O 2.61 0.18 -0.91; N -2.46 1.37 -0.25; Ti 2.19 -1.78 -0.27; Ti -2.78 -1.80 0.90; Ti -1.97 1.68 -2.27"}, "moving_most_across_the_top": "the guest", "at_the_end": {"neighbours": {"N": {"count": 1, "shortest_Å": 1.98, "mean_Å": 1.98}, "O": {"count": 2, "shortest_Å": 1.95, "mean_Å": 2.18}, "Ti": {"count": 6, "shortest_Å": 2.43, "mean_Å": 2.76}}, "charge_e": 0.1, "volume_Å³": 13.3, "moment_μB": 0.0}, "jump_Å": 2.93, "neighbours_left_behind": 7, "other_atoms_that_moved_over_1_Å": [], "band": [[0.0, 0.0], [0.3, 0.08], [1.0, 0.3], [1.6, 0.47], [2.3, 0.32], [2.7, 0.01], [2.9, -0.17]], "other_bands'_tops_eV": ["0.47", "0.47", "0.47"], "moved_with_spin": false, "rise_in_the_cell's_pressure_from_start_to_top_GPa": -0.45}}, {"cell": 3, "solution_energy_eV": {"r²SCAN": 1.81, "PBEsol": 1.61, "RPBE": 1.98}, "barrier_eV": {"r²SCAN": 0.81, "PBEsol": 0.76, "RPBE": 0.7}, "top_over_the_element_eV": {"r²SCAN": 2.62, "PBEsol": 2.37, "RPBE": 2.68}, "end_over_start_eV": {"r²SCAN": 0.03, "PBEsol": 0.08, "RPBE": 0.08}, "log10_of_the_hop's_rate_per_s": {"100 °C": {"r²SCAN": 2.0, "PBEsol": 2.6, "RPBE": 3.5, "spread": 1.5}, "400 °C": {"r²SCAN": 7.1, "PBEsol": 7.5, "RPBE": 7.9, "spread": 0.8}}, "in_r²SCAN": {"start's_distance_from_the_void_Å": 0.4, "at_the_start": {"neighbours": {"N": {"count": 3, "shortest_Å": 1.98, "mean_Å": 2.16}, "Ti": {"count": 8, "shortest_Å": 2.42, "mean_Å": 2.71}}, "charge_e": -0.15, "volume_Å³": 14.0, "moment_μB": 0.0}, "host_atoms_displaced_over_1_Å_at_the_start": {}, "rise_in_the_cell's_pressure_on_insertion_GPa": 0.59, "estimated_change_at_a_relaxed_volume_eV": {"solution_energy": -0.01, "barrier": -0.01}, "at_the_top": {"neighbours": {"N": {"count": 1, "shortest_Å": 2.19, "mean_Å": 2.19}, "O": {"count": 1, "shortest_Å": 1.97, "mean_Å": 1.97}, "Ti": {"count": 6, "shortest_Å": 2.38, "mean_Å": 2.75}}, "charge_e": 0.17, "volume_Å³": 13.3, "moment_μB": 0.0, "atoms_near": "O -0.41 1.58 -1.11; N -1.23 -1.72 -0.57; Ti 1.86 -0.91 1.17; Ti -1.71 -0.08 -1.67; N 2.20 -0.77 -0.87; Ti 0.39 1.32 2.22; N 2.05 1.28 1.00; Ti 0.79 -2.31 -1.17; O -2.63 0.64 0.05; N 0.69 -2.57 0.94; Ti -1.80 2.51 0.04; N 0.56 -0.71 2.99; N -0.23 3.00 1.17; Ti 1.27 3.03 -0.22; Ti -3.12 -1.43 0.22; O -0.93 0.34 -3.39; O 1.77 1.14 -2.89; Ti 3.41 0.94 -0.52"}, "moving_most_across_the_top": "the guest", "at_the_end": {"neighbours": {"N": {"count": 2, "shortest_Å": 1.84, "mean_Å": 2.13}, "O": {"count": 2, "shortest_Å": 1.85, "mean_Å": 2.12}, "Ti": {"count": 7, "shortest_Å": 2.5, "mean_Å": 2.72}}, "charge_e": 0.25, "volume_Å³": 12.7, "moment_μB": 0.0, "cell's_moment_μB": 0.2}, "jump_Å": 2.53, "neighbours_left_behind": 8, "other_atoms_that_moved_over_1_Å": [], "band": [[0.0, 0.0], [0.3, 0.12], [0.8, 0.48], [1.3, 0.8], [1.9, 0.28], [2.3, 0.07], [2.5, -0.02]], "other_bands'_tops_eV": ["0.81", "1.40 (unfinished)", "1.65 (unfinished)"], "moved_with_spin": false, "rise_in_the_cell's_pressure_from_start_to_top_GPa": 0.25}}], "run_times": ["a search for paths on the learned potential PET-MAD-S 1.6 (121 atoms): 2,834 s on 16 vCPUs (AMD EPYC).", "r²SCAN relaxations and elastic bands in our DFT code, for a guest in a void, 12 runs (121 atoms): 22 to 88 s each on one H200.", "searches for saddles and their ends with the learned potential PET-MAD, and not DFT, 7 runs (121 atoms): 1,408 to 5,137 s each on 16 vCPUs (AMD EPYC, Intel Xeon).", "searches for lower electronic states, and single points in r²SCAN, PBEsol and RPBE, in our DFT code, 10 runs (120 to 121 atoms): 40 to 219 s each on one H200.", "r²SCAN relaxations and elastic bands in our DFT code, for a guest in a void, 3 runs (121 atoms): 52 to 71 s each on one H100.", "a search for paths on the learned potential PET-MAD-S 1.6 (121 atoms): 2,046 s on 4 vCPUs (AMD EPYC).", "searches for lower electronic states, and single points in r²SCAN, PBEsol and RPBE, in our DFT code (121 atoms): 235 s on one H100.", "r²SCAN relaxation of an element's crystal in our DFT code (1 atoms): 11 s on 8 vCPUs (AMD EPYC).", "PBEsol relaxation of an element's crystal in our DFT code (1 atoms): 10 s on 8 vCPUs (AMD EPYC).", "RPBE relaxation of an element's crystal in our DFT code (1 atoms): 9 s on 8 vCPUs (AMD EPYC)."]}